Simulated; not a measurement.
{"formula": "AsS2", "space_group": "P2_1", "property": "point defect", "of": {"defect": "O on S's site", "site": ["S", "2a", 0.3191, 0.5065, 0.4359]}, "method": {"name": "r²SCAN+rVV10 supercell at one k-point, searched from several starting structures in PBEsol, corrected for its size, and set against HSE06's band edges", "program": "VASP 6.6.1, with our DFT code for the band edges and the permittivity, and pydefect 0.10.1 for the correction", "known_error": "This sort of defect wasn't checked systematically, but donors' levels deeper than 0.1 eV were 0.4 eV from measured ones on average, and anion vacancies' 0.6 eV; formation energies were 0.5 eV off for Schottky and Frenkel pairs, nearly all in halides, and a like calculation of neutral oxygen vacancies was 0.8 eV off."}, "notes": ["O₂ is taken as no richer than at 1000 K and 1 bar, and all else is at 0 K.", "An electron that might trap itself beside it wasn't sought. Only the nearest neighbours are listed, so longer bonds may be left out.", "The remaining notes are on the crystal's structure and ground state.", "The gap in r²SCAN+rVV10 is typically 20 to 30% too narrow, by our tests."], "caution": "Some of these results are doubtful; see the notes after them.", "structure": {"cell": {"a": 7.154, "b": 10.007, "c": 7.922, "beta": 106.16}, "sites": [["As", "2a", 0.0355, 0, 0.3759], ["As", "2a", 0.1107, 0.5092, 0.1562], ["As", "2a", 0.2676, 0.2839, 0.9375], ["As", "2a", 0.4055, 0.2906, 0.4684], ["S", "2a", 0.0509, 0.2848, 0.6594], ["S", "2a", 0.0532, 0.2877, 0.1117], ["S", "2a", 0.237, 0.9742, 0.6592], ["S", "2a", 0.2693, 0.0007, 0.2194], ["S", "2a", 0.3186, 0.5054, 0.9783], ["S", "2a", 0.3191, 0.5065, 0.4359], ["S", "2a", 0.3616, 0.7885, 0.6858], ["S", "2a", 0.3957, 0.8154, 0.2457]], "relaxed_in": "r²SCAN+rVV10", "starting_structure": "a calculated one from the Materials Project"}, "values": {"host_band_gap_eV": 2.06, "stable_charges": null, "transition_levels": [], "formation_energy_with_fermi_level_at_valence_band_top_eV": {"+2": null, "0": 0.33}, "formation_energy_with_fermi_level_in_mid_gap_eV": 0.33, "growth_for_these_energies": {"favours_the_defect": "most", "chemical_potentials_from_elements_at_0_K_eV": {"O": -1.88, "S": 0.0}, "in_equilibrium_with": ["the phases into which the crystal would decompose, in its place", "elemental S", "solid As₂O₃ from the Materials Project"]}}, "ground_state": {"method": "r²SCAN+rVV10", "program": "our DFT code", "energy_above_hull_meV_per_atom": 18, "magnetic_order": "none"}, "notes_on_the_results": {"notes": ["Charges from +4 to −2 were calculated, in a supercell of 72 atoms whose images lie 10.0 Å apart. There, at one mean-value k-point, away from Γ, VASP relaxed 27 defect structures with PBEsol, and then, with r²SCAN+rVV10, the best at each charge that the defect held. A relaxation stops, often at its first step in the second functional, once it is predicted to gain under 4 meV more in the first or 8 meV in the second, and that gain is counted. One that runs out of steps may have up to 50 meV left. The size correction (after Kumagai and Oba) uses a static permittivity of 7.4 to 13.7 by axis. Of three sites it is on the one that is lowest at a charge of 0, by 0.02 and 0.62 eV in PBEsol. Its other charges were started only there, and on another site its levels may differ. Of the eight sites that S has, only three were calculated.", "Aligned by the mean electrostatic potential, HSE06's valence-band top lies 0.31 eV below r²SCAN+rVV10's, and its conduction-band bottom 0.31 eV above r²SCAN+rVV10's, whose gap is 1.43 eV with the supercell's settings. Unless it is said below, a deep level stays put while those edges move, so its depth changes by that edge's shift.", "It isn't known whether the defect can turn positive.", "At a charge of 0, it has 2 As at 1.82 Å, where S had 2 As at 2.24 to 2.30 Å, and lies 0.6 Å off the site. At a charge of −2, it has 2 As at 1.78 to 1.92 Å, where S had 2 As at 2.24 to 2.30 Å, and lies 0.5 Å off the site, and one S atom has moved 1.0 Å towards the defect's site.", "These energies put the crystal 18 meV per atom above its competing phases of other formulas, which is within the functional's error, so it is taken as level with them, which narrows the chemical potentials' range or fixes them.", "At a charge of 0 at least one starting structure didn't settle, or rearranged the whole cell, and is left out.", "The last two electrons at a charge of −2 were also put into the perfect crystal, with their distortion, and relaxed as the defect was. Their level there is 1.80 eV above the valence-band top. The defect's own level can't be set directly against that, since its size correction puts the whole charge at the guest. With the guest and the pair corrected as two point charges instead, the defect binds each electron about as deeply as the perfect crystal does. The crystal may also hold a deeper pair of another kind, which wasn't sought.", "At a charge of −2 the last two electrons are bound hardly more deeply, if at all, than a pair that the perfect crystal holds by itself. So they may well be the host's, and that charge isn't counted. Whether a charge more negative than 0 is stable isn't known, since that turns on an energy that this method can't give.", "These numbers aren't settled, and are only for information. With the Fermi level at the valence-band top, the formation energy came out at 2.35 eV at a charge of −1 and 3.80 eV at −2.", "At one or more charges, the potentials at the distant atoms, on which the correction for the supercell's size is aligned, disagree among themselves. So that correction is unusually uncertain there, and the values that it's likeliest to spoil aren't given.", "With two or more holes, this defect may have a lower structure than the search found, since the atoms around it can then bond or move in more ways than were tried. So the values that this is likeliest to change aren't given, and the others are for the structures that were found.", "The remaining notes are on the crystal's structure and ground state.", "Only estimates put some other structures of this formula higher, so one may still be lower. They rest partly on a stored DFT result in ABINIT's r²SCAN, shifted by a fit to the scale of our DFT code's r²SCAN+rVV10, and partly on a structure that a learned potential relaxed, and DFT didn't."]}, "run_times": {"this_property": ["Our DFT code, r²SCAN single point (24 atoms, 20 k-points): 17 s on 4 vCPUs (AMD EPYC).", "Our DFT code, r²SCAN single point (24 atoms, 72 k-points): 19 s on 16 vCPUs (AMD EPYC).", "Our DFT code, r²SCAN single point with band energies, 2 runs (24 atoms): 12 s (40 k-points, bands at 4 k-points) and 29 s (20 k-points, bands at 69 k-points) on 16 vCPUs (AMD EPYC).", "Our DFT code, r²SCAN single point with band energies (24 atoms, 20 k-points, bands at 5 k-points): 25 s on 4 vCPUs (AMD EPYC).", "Our DFT code, HSE06 single point (24 atoms, 36 k-points): 2.6 min on 32 vCPUs (AMD EPYC).", "Our DFT code, r²SCAN DFPT Γ-point phonons, permittivity and Born charges with their ground state (24 atoms, 40 k-points, 40-point k-mesh for the density and further k-points of its own for the field's response): 3.9 min on 16 vCPUs (AMD EPYC).", "pydefect, finite-size charge corrections, 32 runs: 2 to 4 s each on 4 vCPUs, summing to 83 s.", "Its runs, timed or not, include those on the perfect crystal, and any on an element, but not those behind its hull of competing phases."]}}